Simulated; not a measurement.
{"step": "CH3CH2CH2CH3* → CH3CH2CH2CH2* + H*", "face": "Ni₂Al₃(10-11)", "about": "Part of a network of reactions for the thermal atomic layer deposition of Ni2Al3 on itself. The slab was cut from the crystal at rev-vdW-DF2's lattice (a = 4.023, c = 4.895 Å), and is 8.5 Å thick, with its lowest 56% of atoms held and Al outermost. In rev-vdW-DF2 it had the lowest surface energy of 27 endings of 9 low-index faces that aren't polar, each in its smallest cell, at chemical potentials midway between those of the film's equilibria with its two neighbouring solids. In rev-vdW-DF2's tests of this slab with Cl, CO and an adatom, a finer k-mesh than the energies' moved an energy of adsorption by up to 0.01 eV (0.9%), a wider cell (where the site was the same) by 0.01 eV (0.9%), and more held layers by 0.04 eV (2.9%), where the percentages are of those energies' mean size.", "method": "Plane-wave PAW DFT in our DFT code. rev-vdW-DF2 made the structures and vibrations, from starts that learned potentials proposed, and r²SCAN+rVV10, optB88-vdW and RPBE are single points on those structures. optB88-vdW is close kin to rev-vdW-DF2, so their agreement shows little, and RPBE has no dispersion, so it binds large fragments too weakly. A star marks what is adsorbed. Each fragment is alone in its cell on a clean face, where a film that grows is crowded and rough. Energies are electronic, with no zero-point energy unless they say so. The slab is Al60Ni30, with its lowest 50 atoms held, in a cell of 1.21 nm² by 27.5 Å, with a dipole correction. Its k-mesh is 2×2 shifted for structures and 3×3 for energies, which are extrapolated from a Gaussian smearing of 0.2 eV. Each energy had a search for lower electronic states. rev-vdW-DF2's also tested for a magnet, and the other methods have spin only where it found one. Wavenumbers are with the slab held still, so by the reduced mass the stretch of a bond to one of its atoms is too low, by up to about half where that atom is much the lighter. Reactants and products are each at their lowest found, and apart, from runs that aren't among those timed here. Free molecules and solids were relaxed in rev-vdW-DF2 too, in cells and meshes of their own, and each method has one cutoff for them and the slab. Atoms count as bonded within 1.22 times the sum of their covalent radii plus 0.1 Å, and hollows of different stacking aren't told apart.", "search": "The learned potential PET-MAD began 18 scans and 40 guesses with the bonds half made, and refined the lowest, which it also tried at 24 other places. Another learned potential climbed from 32 copies of the lowest tops. DFT tried 4 of the lowest paths, and a lower one may exist. Moves between sites and conformers are taken to be faster than the step. One calculator jumped between all these structures, which is the likely cause of any warning on its trajectory's energy.", "known_errors": ["Against 15 barriers of small molecules on Ru, Rh, Ir and NiAl, derived from measurements (three are those of functionals that match molecular beams, one of them RPBE), the mean absolute error was 0.41 eV (46% of the mean size) in rev-vdW-DF2, 0.50 (55%) in r²SCAN+rVV10, 0.35 (39%) in optB88-vdW and 0.16 (18%) in RPBE. On average rev-vdW-DF2 put the 7 from the gas 0.56 eV (77%) too low, the 5 splittings on the surface 0.29 eV (31%) too low and the 3 recombinations 0.28 eV (22%) too high. In rev-vdW-DF2, 29 differences between them of over 0.2 eV (0.87 on average) were 58% off, and 86% had the right sign. So rev-vdW-DF2 missed our pass mark (0.2 eV and 25%, with differences under 50% off and 85% right in sign). RPBE met it. Trends between faces are barely tested. No measured case had a halogen, a precursor or a large ligand, or was on Mo or a silicide.", "A random 162 steps were searched again on PET-MAD alone, about three times as hard and from another seed. In rev-vdW-DF2 its top was over 0.1 eV lower (about 14% of a typical barrier) in 24, and that much higher in 11. Only 10 of the lower ones were converged saddles that lead to the products, and those were at most 0.5 eV lower.", "As a test of the program alone, VASP made r²SCAN+rVV10 single points on the same structures for 1099 steps of smaller fragments without spin. Its barriers differed from our DFT code's by a mean 0.004 eV (0.6% of their mean size), and by at most 0.03."], "outcome": "The top is a saddle that was converged on DFT's forces, with a negative curvature along its mode. DFT relaxations from its two sides gave the structures before and after it. Those could stop at 0.05 eV/Å, so either may be a shelf and no true minimum.", "top_above_the_reactants_eV": {"rev-vdW-DF2": 1.16, "r²SCAN+rVV10": 1.21, "optB88-vdW": 1.22, "RPBE": 1.16, "range": "0.06 eV, 5% of their mean size (0.06 eV without RPBE)"}, "top_above_the_free_molecule_eV": {"rev-vdW-DF2": 0.77, "r²SCAN+rVV10": 0.82, "optB88-vdW": 0.74, "RPBE": 1.33, "range": "0.59 eV, 64% of their mean size (0.08 eV without RPBE)", "signs": "agree"}, "reaction_energy_eV": {"rev-vdW-DF2": -0.38, "r²SCAN+rVV10": -0.44, "optB88-vdW": -0.43, "RPBE": -0.2, "range": "0.24 eV, 66% of their mean size (0.06 eV without RPBE)", "signs": "agree"}, "rates": {"about": "By transition-state theory, at kT/h over the highest in free energy of the top and the two sides, with no tunnelling, diffusion or count of equivalent paths. Where two fragments meet, a constant is per site, and is to be multiplied by both coverages. The adsorbate's atoms vibrate harmonically on a rigid slab, with imaginary modes and those under 50 cm⁻¹ raised to that, which understates the entropy of what is loosely bound.", "°C": [200, 300, 400], "forward": {"rev-vdW-DF2_zero_point_change_to_the_top_eV": -0.16, "rev-vdW-DF2_prefactor_over_the_top_at_300_°C_per_s": "4.8e+11", "log10_rate_constant_per_s": {"rev-vdW-DF2": [1.1, 3.0, 4.3], "r²SCAN+rVV10": [0.5, 2.5, 3.9], "optB88-vdW": [0.4, 2.4, 3.8], "RPBE": [1.1, 2.9, 4.3], "range": [0.7, 0.6, 0.5], "range_without_RPBE": [0.7, 0.6, 0.5]}}, "backward": {"rev-vdW-DF2_zero_point_change_to_the_top_eV": -0.02, "rev-vdW-DF2_prefactor_over_the_top_at_300_°C_per_s": "9.4e+12", "log10_rate_constant_per_s": {"rev-vdW-DF2": [-3.2, -0.4, 1.6], "r²SCAN+rVV10": [-4.4, -1.4, 0.8], "optB88-vdW": [-4.4, -1.4, 0.8], "RPBE": [-1.3, 1.2, 3.0], "range": [3.1, 2.6, 2.2], "range_without_RPBE": [1.2, 1.0, 0.8]}}, "from_the_gas": {"about": "Of an ideal gas that is trapped at every collision, and then either leaves or takes this step, on 15 sites a nm².", "collisions_per_site_and_s_at_10_Pa": [11000.0, 9600.0, 8900.0], "log10_chance_per_collision": {"rev-vdW-DF2": [-10.3, -9.0, -8.1], "r²SCAN+rVV10": [-10.9, -9.5, -8.5], "optB88-vdW": [-10.1, -8.8, -7.9], "RPBE": [-16.3, -14.0, -12.3], "range": [6.2, 5.2, 4.4], "range_without_RPBE": [0.8, 0.7, 0.6]}}}, "in_rev-vdW-DF2": {"apart": {"CH3CH2CH2CH3*": "no bond to the slab", "CH3CH2CH2CH2*": "C to 1 Al", "H*": "H to 1 Al"}, "along_the_path": {"before": {"eV_against_the_top_on_the_structures_mesh": -1.19, "parting_C1–H4_Å": 1.1, "bonded": "no bond to the slab"}, "top": {"eV_against_the_top_on_the_structures_mesh": 0.0, "parting_C1–H4_Å": 1.48, "bonded": "C to 1 Al; H to 2 Al"}, "after": {"eV_against_the_top_on_the_structures_mesh": -1.37, "parting_C1–H4_Å": 3.02, "bonded": "C to 1 Al; H to 1 Al"}}, "at_the_top": {"bonds_to_the_slab_Å": {"C1–Al(s)": [2.22], "H4–Al(s)": [1.92, 1.95]}, "own_bonds_Å": {"C1–C5": 1.52, "C5–C8": 1.53, "C8–C11": 1.53}, "bader_charge_e": -0.75, "bader_charges_e": {"C1": -0.44, "C5": 0.05, "C8": 0.06, "C11": 0.03}, "work_function_eV": {"clean": 3.87, "with_it": 3.75}, "largest_move_of_a_slab_atom_Å": 0.38, "wavenumbers_cm-1": "1267i 14i 21 54 113 114 180 209 242 344 470 609 720 770 838 894 973 998 1035 1064 1092 1166 1216 1248 1280 1285 1330 1364 1396 1415 1438 1449 1456 2787 2874 2904 2918 2940 2948 2954 2999 3012", "structure_Å": "C1 0.00 0.00 2.41; H2 0.79 0.61 2.89; H3 0.42 -1.03 2.36; H4 -0.27 1.14 1.50; C5 -1.30 -0.01 3.20; H6 -1.96 -0.81 2.81; H7 -1.85 0.94 3.03; C8 -1.11 -0.21 4.70; H9 -0.46 0.59 5.09; H10 -0.56 -1.16 4.88; C11 -2.43 -0.24 5.46; H12 -2.27 -0.38 6.54; H13 -2.99 0.70 5.32; H14 -3.07 -1.06 5.11; Al(s) -0.04 -0.26 0.20; Al(s) -0.69 2.52 0.19"}}, "notes": ["In RPBE the reactant lies above the free molecule at this structure, so that method's rates here mean little.", "No barrier was sought between the gas and its adsorbed state."], "run_times": ["a search for a fragment's poses with the learned potential PET-MAD (104 atoms): 991 s on 16 vCPUs (Intel Xeon).", "a search for a step's saddles with the learned potential PET-MAD (104 atoms): 2,431 s on 16 vCPUs (Intel Xeon).", "rev-vdW-DF2 search for a saddle and its ends in our DFT code, with the learned potential PET-MAD choosing the steps, 2 runs (104 atoms): 774 to 1,297 s each on 16 vCPUs (AMD EPYC, Intel Xeon).", "rev-vdW-DF2 relaxation of a slab in our DFT code (90 atoms): 31 s on 16 vCPUs (AMD EPYC).", "rev-vdW-DF2 single point on a slab in our DFT code, with a search for lower electronic states, 3 runs (90 to 104 atoms): 22 to 587 s each on 16 vCPUs (AMD EPYC, Intel Xeon).", "r²SCAN+rVV10 single point on a slab in our DFT code, with a search for lower electronic states, 2 runs (90 to 104 atoms): 209 to 216 s each on 16 vCPUs (Intel Xeon).", "optB88-vdW single point on a slab in our DFT code, with a search for lower electronic states, 2 runs (90 to 104 atoms): 123 to 137 s each on 16 vCPUs (Intel Xeon).", "RPBE single point on a slab in our DFT code, with a search for lower electronic states, 2 runs (90 to 104 atoms): 43 to 205 s each on 16 vCPUs (AMD EPYC, Intel Xeon).", "searches for saddles and their ends with a learned potential, and not DFT (104 atoms): 21 s on one shared H100.", "rev-vdW-DF2 force constants of an adsorbate by finite differences in our DFT code, 3 runs (104 atoms): 631 to 918 s each on 16 vCPUs (Intel Xeon)."]}